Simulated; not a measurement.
{"formula": "Mn22GeC6", "space_group": "P-1", "property": "magnetic ground state among collinear orders", "method": {"name": "r²SCAN", "program": "dft", "known_error": "On metals of V to Ni other than oxides and halides in our tests, it told rightly whether a magnet has a net moment or is an antiferromagnet in 82 of 96, made strong magnets' net moments 14% too large on average, and gave moments to 13 of 22 that have no magnetic order. Its competing phases and elements may have used any of our builds. Put on one zero, their energies agreed within 0.13 meV per atom in nine of ten, but about one magnetic run in fifty ended in another state."}, "notes": ["The moments are spins alone, and a site's is that within a sphere whose radius is about 0.4 of its atom's shortest bond.", "A label such as Mn5 counts that element's sites, in the structure's order.", "Plain r²SCAN's moments in the antiferromagnetic metals that we tested were about right where the measured ones are large, but 1 to 2 μB too high where those are about 2 μB or less. Plain r²SCAN also gives moments, small or large, to many metals that have no magnetic order.", "r²SCAN's large moments on Mn made several metals' volumes over 5% too large in our tests."], "caution": "Some of these results are doubtful; see the notes after them.", "values": {"magnetic_order": "antiferromagnetic", "kind_of_order_is_decided_in_this_method": false, "net_moment_μB_per_formula_unit": 0.0, "site_moments_μB": {"Mn5": [3.56, -3.56], "Mn9": [2.5, -2.5], "Mn10": [1.13, -1.13], "Mn11": [1.45, -1.45], "Mn4": [2.07, -2.07], "Mn3": [2.76, -2.76], "Mn2": [2.25, -2.25], "Mn6": [2.74, -2.74], "Mn8": [3.02, -3.02], "Mn7": [2.73, -2.73], "Mn1": [3.0, -3.0], "C1": [0.1, -0.1]}, "list_of_orders": [{"order": "spins opposed in all of the Mn–Mn pairs at 2.42 Å, all at 2.49 Å and none at 2.51 Å", "energy_meV_per_magnetic_atom": -162}, {"order": "the ground state's order (spins opposed in all of the Mn–Mn pairs at 2.42 Å, all at 2.49 Å and all at 2.51 Å)", "energy_meV_per_magnetic_atom": -161}, {"order": "spins opposed in 5/6 of the Mn–Mn pairs at 2.42 Å, 5/8 at 2.49 Å and 3/4 at 2.51 Å", "energy_meV_per_magnetic_atom": -136}, {"order": "spins opposed in 5/6 of the Mn–Mn pairs at 2.42 Å, half at 2.49 Å and all at 2.51 Å", "energy_meV_per_magnetic_atom": -129}, {"order": "parallel spins", "energy_meV_per_magnetic_atom": 0}]}, "structure": {"cell": {"a": 7.543, "b": 7.571, "c": 7.581, "alpha": 61.14, "beta": 60.37, "gamma": 60.94}, "sites": [["Mn", "2i", 0.0087, 0.9967, 0.3407], ["Mn", "2i", 0.0095, 0.6579, 0.3433], ["Mn", "2i", 0.0151, 0.3389, 0.9837], ["Mn", "2i", 0.15, 0.6202, 0.6188], ["Mn", "2i", 0.2483, 0.2496, 0.2457], ["Mn", "2i", 0.3334, 0.999, 0.6586], ["Mn", "2i", 0.3362, 0.6561, 0.9954], ["Mn", "2i", 0.3522, 0.9869, 0.9977], ["Mn", "2i", 0.3753, 0.3791, 0.3889], ["Mn", "2i", 0.387, 0.8482, 0.3835], ["Mn", "2i", 0.3876, 0.3873, 0.8444], ["Ge", "1a", 0, 0, 0], ["C", "2i", 0.2856, 0.2934, 0.7102], ["C", "2i", 0.287, 0.7111, 0.2924], ["C", "2i", 0.2932, 0.7148, 0.7111]], "relaxed_in": "r²SCAN", "starting_structure": "a calculated one from the Alexandria database"}, "ground_state": {"method": "r²SCAN", "program": "dft", "energy_above_hull_meV_per_atom": 92}, "notes_on_the_results": {"notes": ["By their coarse meshes of k-points, the list's energies can be several meV off.", "The crystal's relaxation began in space group Fm-3m with 29 atoms in the primitive cell, and didn't keep that symmetry.", "The magnetic order is undecided, since the lowest states are too close to rank with confidence. One of them has a net moment of 4.7 μB per formula unit, and the values are for another. Spins are opposed in all of the Mn8–Mn8 pairs at 2.35 Å and in all of the Mn1–Mn1 pairs at 2.38 Å.", "This is the lowest state found from 94 collinear starts. The list's distances and energies, per Mn, are from rougher runs with fewer k-points, on one structure from earlier in the search, far from the final one. With the two compared states relaxed and with the full k-points, this state lies 93 meV per Mn below the state that parallel spins led to. The order that is lowest in the list ends 3.1 meV per Mn above this one. Some spins of a parallel start turned over by themselves, so there is no relaxed parallel state to compare with. The list leaves out further states, from −121 up.", "By our own fit to the orders' energies, the couplings compete. So a non-collinear order, which this search leaves out, may be lower."]}}